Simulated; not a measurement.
{"formula": "Li4NdTm3Se8", "space_group": "R-3m", "property": "relaxed structure and formation energy", "method": {"name": "r²SCAN", "program": "our DFT code", "known_error": "On compounds of trivalent lanthanides with 4f in the core in our tests, it missed measured volumes by 1.5% and five formation enthalpies by 0.1 eV per atom on average. Its competing phases and elements may have used any of our builds. Put on one zero, their energies agreed within 0.13 meV per atom in nine of ten, but about one magnetic run in fifty ended in another state."}, "notes": ["A learned potential took the relaxation's first steps, and DFT finished it. No distortion of lower symmetry was looked for, except any that an order of spins or orbitals brings, so the crystal may be unstable against one.", "The hull is built from a list of measured and predicted phases of these elements, in the same method. Most of those were relaxed by a learned potential and then loosely by DFT, which in a few left the potential's cell as it was.", "A label such as Li1 counts that element's sites, in the structure's order.", "The formation energy is relative to bcc Li, double hcp Nd, hcp Tm (taken without spin, though weak 5d moments would lower that metal by about 25 meV per atom in r²SCAN with 4f frozen) and trigonal Se.", "Our list of phases has no other structure of this formula, so none was compared.", "Nd and Tm are calculated as trivalent, with their 4f electrons held in the core, so those moments and levels are left out. Their PAW files are pslibrary's, regenerated with an added f projector that was set by agreement with VASP.", "Holding 4f in the core leaves false steps in formation energy from one lanthanide to the next. The energy above the hull mostly cancels these steps. A frozen 4f shell overstates the lanthanides' contraction. In our r²SCAN tests against measured cells, insulators' volumes were typically 2% too large with Pr or Nd and 1 to 2% too small with Dy to Tm, against 0.5% too large with Y, La or Lu. Tm's empty 4f level may really lie below the conduction band, and narrow the gap.", "The gap in r²SCAN is typically 20 to 30% too narrow, by our tests."], "caution": "Some of these results are doubtful; see the notes after them.", "values": {"formation_energy_eV_per_atom": -1.943, "energy_above_hull_meV_per_atom": 7, "band_gap_eV": 1.96, "density_g_per_cm3": 5.9, "volume_Å3_per_atom": 23.07, "magnetic_order_without_4f_moments": "none", "dimensions_of_bonding": 3, "is_polar": false, "nearest_neighbours_Å": {"Li–Se": 2.78, "Tm–Se": 2.82, "Nd–Se": 2.92}, "neighbours": {"Li1": "6 Se at 2.78 Å [LiSe₆ octahedron]", "Li2": "6 Se (2 at 2.86 and 4 at 2.87 Å) [LiSe₆ octahedron, angles 87 to 93°]", "Nd": "6 Se at 2.92 Å [NdSe₆ octahedron]", "Tm": "6 Se (4 at 2.82 and 2 at 2.84 Å) [TmSe₆ octahedron]", "Se1": "3 Tm at 2.84 Å and 3 Li at 2.86 Å", "Se2": "3 Li (1 at 2.78 and 2 at 2.87 Å), 2 Tm at 2.82 Å and 1 Nd at 2.92 Å"}, "shortest_distances_of_other_pairs_Å": {"Li–Nd": 4.0, "Li–Tm": 4.0}, "lowest_mixture_of_other_formulas": [{"formula": "LiTmSe2", "space_group": "R-3m", "share_of_atoms": 0.75, "formation_energy_eV_per_atom": -1.961, "structure_is_by_analogy": true}, {"formula": "Nd2Se3", "space_group": "Pnma", "share_of_atoms": 0.156, "formation_energy_eV_per_atom": -2.213, "structure_is_by_analogy": true}, {"formula": "Li2Se", "space_group": "Fm-3m", "share_of_atoms": 0.094, "formation_energy_eV_per_atom": -1.429, "structure_is_from": "the Materials Project"}], "energy_above_that_mixture_meV_per_atom": 7}, "structure": {"cell": {"a": 8.106, "c": 19.461}, "sites": [["Li", "3a", 0, 0, 0], ["Li", "9e", 0.5, 0, 0], ["Nd", "3b", 0, 0, 0.5], ["Tm", "9d", 0.5, 0, 0.5], ["Se", "6c", 0, 0, 0.2489], ["Se", "18h", 0.1613, 0.8387, 0.0827]], "relaxed_in": "r²SCAN", "before_relaxation": {"source": "a calculated one from the Alexandria database", "space_group": "R-3m", "cell": {"a": 8.136, "c": 19.501}, "sites": [["Li", "3a", 0, 0, 0], ["Li", "9e", 0.5, 0, 0], ["Nd", "3b", 0, 0, 0.5], ["Tm", "9d", 0.5, 0, 0.5], ["Se", "6c", 0, 0, 0.2496], ["Se", "18h", 0.1616, 0.8384, 0.0821]]}}, "notes_on_the_results": {"notes": ["Through its 6 Se, Li1 shares edges with 6 Li and 6 Tm, and corners with 6 Nd. Through its 6 Se, Li2 shares edges with 6 Li, 2 Nd and 4 Tm, and corners with 6 Tm. Through its 6 Se, Nd shares edges with 6 Li and 6 Tm, and corners with 6 Li. Through its 6 Se, Tm shares edges with 6 Li, 2 Nd and 4 Tm, and corners with 6 Li.", "No moments survive from a start with parallel spins.", "Whether the band gap is direct is left open, since the calculated cell is nearly 4 copies of a smaller one, whose bands it folds together."]}, "run_times": {"relaxation_and_ground_state": ["The learned potential PET-OMat, first guess at the structure, which DFT may not use (16 atoms): 7 s on 4 vCPUs (AMD EPYC).", "Our DFT code, r²SCAN single point, 2 runs (16 atoms): 28 s (3×3×3 k-mesh, spin-polarised) and 32 s (5×5×5 k-mesh) on 4 vCPUs (Intel Xeon).", "Our DFT code, r²SCAN relaxation (16 atoms, 3×3×3 k-mesh, 6 steps): 27 s on 4 vCPUs (Intel Xeon).", "Our DFT code, r²SCAN single point with band energies (16 atoms, 3×3×3 k-mesh, bands at 42 k-points): 5 s on 16 vCPUs (AMD EPYC).", "Our DFT code, r²SCAN single point with band energies, 3 runs (16 atoms, 3×3×3 k-mesh): from 12 s (bands at 3 k-points) to 24 s (bands at 15 k-points) on 4 vCPUs (Intel Xeon), summing to 56 s.", "Together these used 11 vCPU-minutes."]}}